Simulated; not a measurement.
{"formula": "Gd4Si3S12", "space_group": "P2_1/c", "property": "refractive index and optical absorption", "method": {"name": "r²SCAN by independent particles, moved to HSE06's gap, without excitons, local fields, phonons or spin–orbit coupling", "program": "dft", "known_error": "We have no test on magnets, and in our tests on 54 other crystals with direct gaps over 1.2 eV, it missed the refractive index measured below the gap by 3% on average."}, "notes": ["In a magnet one shift for all transitions is crude, and those within an ion's own shell, which colour many such crystals, are missing. r²SCAN misplaces the f levels of Gd, so the transitions from or to them are unreliable.", "The onsets share the error of HSE06's gap. In our tests on 150 semiconductors to which it gave 1 to 4 eV, HSE06 missed the measured gap by 0.3 eV on average, and was up to about 1 eV too narrow in ionic ones.", "Coordinates of k are in the reciprocal axes of the conventional cell.", "The remaining notes are on the crystal's structure and ground state.", "The gap in r²SCAN is typically 20 to 30% too narrow, by our tests.", "r²SCAN can choose the wrong magnetic order, or give one to a crystal that really has none."], "caution": "The crystal's structure or ground state is in some doubt; see the notes after the results.", "structure": {"cell": {"a": 9.966, "b": 11.102, "c": 17.31, "beta": 111.05}, "sites": [["Gd", "4e", 0.0151, 0.0181, 0.1254], ["Gd", "4e", 0.1019, 0.6246, 0.132], ["Gd", "4e", 0.3162, 0.6509, 0.9405], ["Gd", "4e", 0.4675, 0.24, 0.2894], ["Si", "4e", 0.024, 0.2149, 0.7337], ["Si", "4e", 0.2578, 0.6184, 0.5601], ["Si", "4e", 0.3976, 0.0507, 0.618], ["S", "4e", 0.0666, 0.5436, 0.8125], ["S", "4e", 0.0983, 0.7398, 0.4865], ["S", "4e", 0.1079, 0.2117, 0.8637], ["S", "4e", 0.1573, 0.6658, 0.3117], ["S", "4e", 0.1846, 0.2229, 0.191], ["S", "4e", 0.1843, 0.0558, 0.0275], ["S", "4e", 0.1927, 0.0243, 0.5247], ["S", "4e", 0.2642, 0.653, 0.6828], ["S", "4e", 0.381, 0.523, 0.2283], ["S", "4e", 0.4486, 0.064, 0.4061], ["S", "4e", 0.4577, 0.6551, 0.5526], ["S", "4e", 0.476, 0.2268, 0.6276]], "relaxed_in": "r²SCAN", "starting_structure": "a measured one from the Crystallography Open Database"}, "values": {"refractive_index_at_long_wavelengths": 2.29, "electronic_permittivity": 5.25, "refractive_index_at_589_nm": 2.38, "refractive_index_at_589_nm_by_polarisation": {"along b": 2.37, "at 39° from a": 2.37, "at 18° from c": 2.4}, "birefringence_at_long_wavelengths": 0.026, "birefringence_at_589_nm": 0.032, "abbe_number": 19, "onset_of_direct_absorption_at_1_per_μm_eV": 3.47, "onset_above_band_gap_eV": 0.25, "onset_of_direct_absorption_at_10_per_μm_eV": 4.11, "direct_absorption_at_589_nm_per_μm": 0, "efficiency_of_an_ideal_solar_cell_0.5_μm_thick_by_direct_absorption_percent": 1.4}, "ground_state": {"method": "r²SCAN", "program": "dft", "energy_above_hull_meV_per_atom": 0, "magnetic_order": "ferrimagnetic", "kind_of_order_is_decided_in_this_method": false}, "notes_on_the_results": {"notes": ["Every transition is moved up by 0.97 eV, which makes the least direct gap 3.32 eV, as in HSE06. The band gap in HSE06 is 3.22 eV, and without phonons nothing is absorbed between the two.", "The transition across r²SCAN's least direct gap, at the zone-boundary point k = (0, 0.5, 0), is weak: its Kane energy 2|p|²/m is 0.01 eV, as a mean over polarisations. Several states lie at each end, and the Kane energy is summed over those at one end. The first transition at that point whose mean Kane energy is 1 eV or more lies 0.97 eV higher.", "The polarisations' onsets lie close together: their spread, from where one reaches 1 per μm to where all do, is 0.05 eV.", "Up to 10 eV, the mean ε₂, smoothed by 0.1 eV, has a peak of 8.2 at 7.9 eV.", "The remaining notes are on the crystal's structure and ground state.", "The magnetic order is undecided, since the lowest states are too close to rank with confidence."]}, "run_times": {"this_property": ["HSE06 single point with band energies (76 atoms, 4 k-points, bands at 2 k-points, spin-polarised): 2.2 min on 32 vCPUs (AMD EPYC).", "r²SCAN single point with independent-particle optics (76 atoms, 24 k-points, 859 bands, k·p interpolation between the k-points, spin-polarised): 19 min on 16 vCPUs (Intel Xeon).", "r²SCAN single point with independent-particle optics (76 atoms, 24 k-points, 1 k-point for the optics, 319 empty bands, spin-polarised): 16 min on 16 vCPUs (AMD EPYC).", "Together these used 11 vCPU-hours."]}}